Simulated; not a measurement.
{"formula": "GdIn3", "space_group": "Pm-3m", "property": "relaxed structure and ground state", "method": {"name": "LDA", "program": "dft", "in_general": "The crystal is relaxed with density functional theory in a plane-wave PAW code, using LDA, the local density approximation, with spin. DFT starts from a learned potential's guess (PET-MAD or PET-OMat) where that lies near the starting structure, and from the starting structure too where the guess goes far. A few collinear magnetic orders are tried wherever a moment survives, and the relaxation keeps the starting symmetry unless such an order lowers it. All this is at 0 K, for perfectly ordered crystals, without zero-point energy, spin–orbit coupling, a Hubbard U or long-range dispersion forces.", "caveats": ["Its PAW files were made for PBE, and in tests two programs' LDA formation energies typically differed by 0.01 eV per atom, and by 0.02 in oxides."]}, "values": {"volume_Å3_per_atom": 23.12, "density_g_per_cm3": 9.01, "formation_energy_eV_per_atom": -0.524, "band_gap_eV": 0.0, "magnetic_order": "antiferromagnetic", "net_spin_moment_μB_per_formula_unit": 0.0, "largest_atomic_spin_moment_μB": 6.97}, "structure": {"cell": {"a": 4.522}, "sites": [["Gd", "1a", 0, 0, 0], ["In", "3c", 0, 0.5, 0.5]], "relaxed_in": "LDA", "starting_structure": "a calculated one from the Materials Project", "before_relaxation": {"space_group": "Pm-3m", "cell": {"a": 4.639}, "sites": [["Gd", "1a", 0, 0, 0], ["In", "3c", 0, 0.5, 0.5]]}}, "notes_on_the_results": {"notes": ["Relaxed GdIn₃: space group Pm-3m, 4 atoms in the primitive cell, 23.12 Å³ per atom, 9.01 g/cm³", "Neighbours: Gd has 12 In at 3.20 Å [cuboctahedron]. In has 4 Gd at 3.20 Å and 8 In at 3.20 Å [cuboctahedron].", "Formation energy: −0.524 eV per atom, from hcp Gd (space group P6_3/mmc, antiferromagnetic in LDA, unlike the real metal) and tetragonal In (space group I4/mmm).", "Magnetism: antiferromagnetic, with no net moment. Spins are opposed in 1/3 of the Gd–Gd pairs at 4.52 Å and in 2/3 at 6.40 Å. The spins form alternating (100) layers, 4.5 Å apart. The moments within atomic spheres, whose radii are about 0.4 of each atom's shortest bond and so grow with it, are Gd ±6.97 μB.", "This is the lowest state found from four collinear starts. On the structure relaxed from parallel spins, rougher runs with fewer k-points give the states these energies in meV per Gd, by the share of Gd–Gd pairs that are opposed: this order (1/3 at 4.52 Å), −14.9; 2/3 at 4.52 Å, −10.2; parallel, 0; all at 4.52 Å, +6.1. With the full k-points, and relaxed only where that promised a gain, this state lies 11.2 meV per Gd below parallel spins. Relaxing this order promised next to no gain, so its structure is the one to which the parallel start relaxed.", "Band gap (LDA): none, so it is a metal. The density of states at the Fermi level, averaged over about 0.1 eV, is 0.59 per eV per atom."]}, "run_times": {"this_calculation": ["LDA single point, 6 runs (spin-polarised): from 3 s (4 atoms, 432 k-points, light settings) to 6 s (8 atoms, 250 k-points, light settings) on 4 vCPUs (AMD EPYC), summing to 25 s.", "LDA single point (8 atoms, 1,728 k-points, spin-polarised): 10 s on 16 vCPUs (AMD EPYC).", "LDA relaxation (4 atoms, 500 k-points, spin-polarised, 4 steps): 6 s on 4 vCPUs (AMD EPYC).", "LDA relaxation, 2 runs (4 atoms, spin-polarised, 4 steps): 7 s (2,916 k-points) and 8 s (3,456 k-points) on 16 vCPUs (AMD EPYC).", "LDA single point with band energies (8 atoms, 1,728 k-points, bands at 126 k-points, spin-polarised): 21 s on 16 vCPUs (Intel Xeon).", "Together these used 14 vCPU-minutes."]}}